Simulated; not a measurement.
{"formula": "Ir2Cu2Zn3", "space_group": "P-1", "property": "orbital make-up of the electronic states", "method": {"name": "r²SCAN, with Löwdin's projections of the states", "program": "our DFT code", "known_error": "In our tests on 61 crystals, our DFT code and VASP agreed within 0.05 eV on a centre and 1 point on a share nine times in ten, but another choice of orbitals often changes a share by 10 to 60% of itself, and typically moves a centre by 0.1 eV, or by 0.3 for an early metal's d and 0.7 for a metal's p."}, "notes": ["Our DFT code projects the states on free atoms' orbitals, made orthogonal by Löwdin's method, and our own script averages over energy, so counts and shares are approximate.", "A shell's centre is the mean energy of the middle 80% of its filled states, over all its element's atoms, and its marks are the means around their 10% and 90% points. Its count includes its share of the bonds, so a formally empty shell has one too.", "In our tests against measurement (in arXiv:1505.05245 and arXiv:2007.11150), r²SCAN put the d states of Zn and Cd 1.6 to 3.2 eV too high.", "Energies are from the Fermi level, and states are counted down to −12 eV, or −17 for Zn 3d. A shell may have gaps between its marks, so its centre is a mean and needn't be a level. Weight in a distant band can pull a mark far out, and the centre too.", "Densities of states are of both spins, and are converged to about 5%, except beside narrow peaks and in dips. Those at the Fermi level are averaged over about 0.1 eV, so beside a steep edge they take in its tail.", "The rest of the states lies in shells that aren't named, such as most elements' outer s, or in no orbital, as between the atoms. Most metals' empty p shells aren't projected on, so their neighbours' counts and shares take in part of that weight.", "These states are calculated without spin–orbit coupling, which would split Ir 5d."], "structure": {"cell": {"a": 4.479, "b": 4.636, "c": 4.663, "alpha": 98.44, "beta": 99.16, "gamma": 100.34}, "sites": [["Ir", "2i", 0.416, 0.8662, 0.7152], ["Cu", "2i", 0.2807, 0.5702, 0.1435], ["Zn", "1a", 0, 0, 0], ["Zn", "2i", 0.1602, 0.3054, 0.5782]], "relaxed_in": "r²SCAN", "starting_structure": "a calculated one from the Alexandria database"}, "values": {"filled_shells": {"Ir 5d": {"electrons_per_atom": 8.4, "centre_eV": -2.86, "lower_mark_eV": -5.7, "upper_mark_eV": -0.7}, "Cu 3d": {"electrons_per_atom": 9.8, "centre_eV": -3.13, "lower_mark_eV": -4.5, "upper_mark_eV": -1.9}, "Zn 3d": {"electrons_per_atom": 10.0, "centre_eV": -7.55, "lower_mark_eV": -8.0, "upper_mark_eV": -6.7}}, "states_at_the_fermi_level_per_eV_per_atom": 0.45, "mean_states_per_eV_per_atom_in_ranges_from_the_fermi_level": {"−1.5 to 0 eV": 0.65, "−0.3 to 0 eV": 0.43, "0 to 0.3 eV": 0.42, "0 to 1.5 eV": 0.35}, "shares_at_the_fermi_level_percent": {"Ir 5d": 54, "Cu 3d": 8, "Zn 3d": 1, "the rest": 37}, "states_at_the_fermi_level_per_eV_per_atom_of_its_element": {"Ir 5d": 0.84, "Cu 3d": 0.13, "Zn 3d": 0.015}}, "ground_state": {"method": "r²SCAN", "program": "our DFT code", "energy_above_hull_meV_per_atom": 89, "magnetic_order": "none"}, "notes_on_the_results": {"notes": ["Within 1.5 eV of the Fermi level the density of states, per eV and atom and averaged over about 0.1 eV, is highest (0.94) at the lower end of that range. Within 1.5 eV of the Fermi level it is lowest (0.28) at +1.20 eV."]}, "run_times": {"this_property": ["Our DFT code, r²SCAN single point with density of states (7 atoms, 8×8×8 k-mesh, 15×15×15 k-mesh for the density of states): 59 s on 16 vCPUs (AMD EPYC)."]}}